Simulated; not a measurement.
{"formula": "NbIr7", "space_group": "Fm-3m", "property": "optical response and colour of a metal", "method": {"name": "r²SCAN", "program": "dft", "known_error": "In our tests on 21 metals, its reflectance near 633 nm missed the measured one by 4 percentage points in the median, but by 19 to 28 in copper, TiN and AuAl₂, and in an earlier test by 38 in VN."}, "notes": ["The spectrum is that of independent particles, without local fields or spin–orbit coupling. The free electrons' damping isn't calculated, but taken as 0.1 eV. The transitions between bands are smeared by 0.1 eV, and their lifetimes, which would smooth peaks and dips, are left out.", "A reflectance is a flat surface's at normal incidence, and the colour is that of its mirror reflection in daylight. They and ε are means over polarisations. The film is free-standing and has that mean ε, and the sunlight is AM1.5G. The sphere is far smaller than the wavelength, and a value for a range is a mean over photon energy. The dip is the lowest clear local minimum from 390 to 750 nm, and its place is only rough.", "The lowest plasmon is taken as the first energy at which ε₁ rises through zero with an ε₂ under 2, or under 5 if that zero is sharp."], "values": {"unscreened_plasma_energy_of_free_electrons_eV": 7.44, "lowest_plasmon_eV": null, "interband_onset_eV": null, "reflectance_percent": {"450 nm": 67, "550 nm": 69, "633 nm": 69, "650 nm": 68}, "permittivity_at_633_nm": {"ε1": -9.0, "ε2": 42}, "dip_in_reflectance": {"wavelength_nm": 420, "reflectance_percent": 65}, "interband_ε2": {"0.5 eV": 78, "0.75 eV": 72, "1 eV": 51, "1.25 eV": 46, "1.5 eV": 48, "2 eV": 42, "3 eV": 27, "5 eV": 8.9}, "plasmonic_quality_−ε1/ε2_at_633_nm": 0.21, "colour_CIELAB": {"L*": 86, "a*": -1, "b*": 2, "C*": 2}, "sunlight_absorbed_by_an_opaque_piece_percent": 28, "daylight_through_a_10_nm_film_percent": 9, "absorption_of_a_small_sphere_in_water_um2_per_um3": {"400 to 700 nm": 7.7, "700 to 1350 nm": 2.7}, "mean_interband_ε2_from_800_to_2500_nm": 57}, "structure": {"cell": {"a": 7.746}, "sites": [["Nb", "4a", 0, 0, 0], ["Ir", "4b", 0.5, 0.5, 0.5], ["Ir", "24d", 0, 0.25, 0.25]], "relaxed_in": "r²SCAN", "starting_structure": "a calculated one from the Alexandria database"}, "ground_state": {"method": "r²SCAN", "program": "dft", "energy_above_hull_meV_per_atom": 43, "magnetic_order": "none"}, "notes_on_the_results": {"notes": ["The mean ε₁ first rises through zero at 8.87 eV, but with an ε₂ of 3.4 that is too damped to count as a plasmon. With such a loss a zero counts only if its width is under a fifth of its energy, and this one's width is 3.27 eV. The mean ε has no plasmon up to 24 eV.", "The mean ε₂ of the transitions between bands is already over 1 at 0.3 eV, the lowest energy that is looked at, so no onset is given.", "The absorption of a small sphere of it in water has no strong, clear peak between 0.5 and 5 eV, but rises to 51 μm² per μm³ by 5 eV. The sphere's plasmon needs ε₁ near −3.5 and a small ε₂."]}, "run_times": {"this_property": ["r²SCAN single point with independent-particle optics (8 atoms, 8×8×8 k-mesh, 146 bands, k·p interpolation between the k-points): 34 s on 4 vCPUs (AMD EPYC)."]}}